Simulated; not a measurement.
{"formula": "Zr2NbAl2", "space_group": "P4/mbm", "property": "orbital make-up of the electronic states", "method": {"name": "r²SCAN, with Löwdin's projections of the states", "program": "our DFT code", "known_error": "In our tests on 61 crystals, our DFT code and VASP agreed within 0.05 eV on a centre and 1 point on a share nine times in ten, but another choice of orbitals often changes a share by 10 to 60% of itself, and typically moves a centre by 0.1 eV, or by 0.3 for an early metal's d and 0.7 for a metal's p."}, "notes": ["Our DFT code projects the states on free atoms' orbitals, made orthogonal by Löwdin's method, and our own script averages over energy, so counts and shares are approximate.", "A shell's centre is the mean energy of the middle 80% of its filled states, over all its element's atoms, and its marks are the means around their 10% and 90% points. Its count includes its share of the bonds, so a formally empty shell has one too.", "Energies are from the Fermi level, and states are counted down to −17 eV. A shell may have gaps between its marks, so its centre is a mean and needn't be a level. Weight in a distant band can pull a mark far out, and the centre too.", "Densities of states are of both spins, and are converged to about 5%, except beside narrow peaks and in dips. Those at the Fermi level are averaged over about 0.1 eV, so beside a steep edge they take in its tail.", "The rest of the states lies in shells that aren't named, such as most elements' outer s, or in no orbital, as between the atoms. Most metals' empty p shells aren't projected on, so their neighbours' counts and shares take in part of that weight.", "The remaining notes are on the crystal's structure and ground state.", "r²SCAN can give a metal moments that are too large, or that the real one lacks, and can choose the wrong order."], "structure": {"cell": {"a": 7.266, "c": 3.711}, "sites": [["Zr", "4g", 0.1763, 0.6763, 0], ["Nb", "2b", 0, 0, 0.5], ["Al", "4h", 0.3752, 0.8752, 0.5]], "relaxed_in": "r²SCAN", "starting_structure": "a calculated one from the Alexandria database"}, "values": {"filled_shells": {"Zr 4d": {"electrons_per_atom": 3.1, "centre_eV": -1.39, "lower_mark_eV": -4.1, "upper_mark_eV": -0.4}, "Nb 4d": {"electrons_per_atom": 4.1, "centre_eV": -1.24, "lower_mark_eV": -3.2, "upper_mark_eV": -0.3}, "Al 3p": {"electrons_per_atom": 2.3, "centre_eV": -1.94, "lower_mark_eV": -4.8, "upper_mark_eV": -0.6}}, "states_at_the_fermi_level_per_eV_per_atom": 0.79, "mean_states_per_eV_per_atom_in_ranges_from_the_fermi_level": {"−1.5 to 0 eV": 1.25, "−0.3 to 0 eV": 0.66, "0 to 0.3 eV": 0.81, "0 to 1.5 eV": 0.5}, "shares_at_the_fermi_level_percent": {"Zr 4d": 45, "Nb 4d": 39, "Al 3p": 9, "the rest": 7}, "states_at_the_fermi_level_per_eV_per_atom_of_its_element": {"Zr 4d": 0.89, "Nb 4d": 1.53, "Al 3p": 0.18}}, "ground_state": {"method": "r²SCAN", "program": "our DFT code", "energy_above_hull_meV_per_atom": 113, "magnetic_order": "antiferromagnetic"}, "notes_on_the_results": {"notes": ["Within 1.5 eV of the Fermi level the density of states, per eV and atom and averaged over about 0.1 eV, is highest (1.83) at −0.60 eV. It stays above half of that from −1.43 to −0.33 eV. Within 1.5 eV of the Fermi level it is lowest (0.31) at +0.80 eV."]}, "run_times": {"this_property": ["Our DFT code, r²SCAN single point with density of states, 2 runs (20 atoms, 5×5×5 k-mesh, 9×9×9 k-mesh for the density of states, spin-polarised): 28 to 39 s each on 16 vCPUs (AMD EPYC)."]}}